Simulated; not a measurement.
{"formula": "BaLa2ZnS5", "space_group": "I4/mcm", "property": "point defect", "of": {"defect": "Y on Ba's site"}, "method": {"name": "r²SCAN supercell at one k-point, searched from several starting structures in PBEsol, corrected for its size, and set against HSE06's band edges", "program": "VASP 6.6.1, with our DFT code for the band edges and the permittivity, and pydefect 0.10.1 for the correction", "known_error": "Twenty donors' levels were 0.15 eV from measured ones on average, but the seven deeper than 0.1 eV were 0.4 off and the worst 1.4; formation energies were 0.5 eV off for Schottky and Frenkel pairs, nearly all in halides, and a like calculation of neutral oxygen vacancies was 0.8 eV off."}, "notes": ["Charges from +1 to −1 were calculated, in a supercell of 72 atoms whose images lie 11.3 Å apart. There, at one mean-value k-point, away from Γ, VASP relaxed ten defect structures with PBEsol, and then, with r²SCAN, the best at each charge that the defect held. A relaxation stops, often at its first step in the second functional, once it is predicted to gain under 4 meV more in the first or 8 meV in the second, and that gain is counted. One that runs out of steps may have up to 50 meV left. The size correction (after Kumagai and Oba) uses a static permittivity of 20 to 22 by axis.", "Only the nearest neighbours are listed, so longer bonds may be left out.", "The remaining notes are on the crystal's structure and ground state.", "The gap in r²SCAN is typically 20 to 30% too narrow, by our tests."], "caution": "Some of these results are doubtful; see the notes after them.", "values": {"host_band_gap_eV": 2.33, "stable_charges": [1, 0], "transition_levels": [{"charges": "+1/0", "above_valence_band_eV": 2.32, "below_conduction_band_eV": 0.02, "kind": "shallow donor"}], "formation_energy_with_fermi_level_at_valence_band_top_eV": {"+1": -0.17, "0": 2.15}, "formation_energy_with_fermi_level_in_mid_gap_eV": 1.0, "growth_for_these_energies": {"favours_the_defect": "most", "chemical_potentials_from_elements_at_0_K_eV": {"Y": -3.24, "Ba": -3.12}, "in_equilibrium_with": ["solid ZnS from the Materials Project", "solid La₂S₃ from the Materials Project", "solid LaZn₁₃ from the Materials Project", "solid BaY₂S₄ from the Materials Project"]}}, "structure": {"cell": {"a": 8.009, "c": 13.671}, "sites": [["Ba", "4a", 0, 0, 0.25], ["La", "8h", 0.1632, 0.6632, 0], ["Zn", "4b", 0, 0.5, 0.25], ["S", "4c", 0, 0, 0], ["S", "16l", 0.1495, 0.6495, 0.3633]], "relaxed_in": "r²SCAN", "starting_structure": "a measured one from the Crystallography Open Database"}, "ground_state": {"method": "r²SCAN", "program": "our DFT code", "energy_above_hull_meV_per_atom": 0, "magnetic_order": "none"}, "notes_on_the_results": {"notes": ["Aligned by the mean electrostatic potential, HSE06's valence-band top lies 0.36 eV below r²SCAN's, and its conduction-band bottom 0.13 eV above r²SCAN's, whose gap is 1.84 eV with the supercell's settings. Unless it is said below, a deep level stays put while those edges move, so its depth changes by that edge's shift.", "The level (+1/0) is shallow: no deeper state of its electron was found by a search that began in PBEsol, and a hydrogen-like model with a calculated band mass of 0.54 free-electron masses binds it by roughly 0.017 eV.", "At a charge of +1, it has 5 S at 2.69 to 2.84 Å and 4 Zn at 4.02 to 4.06 Å, where Ba had 10 S at 3.42 Å and 4 Zn at 4.00 Å (of which 5 S are now 3.86 to 4.19 Å away), and lies 0.8 Å off the site.", "Much of the conduction-band bottom lies on La, whose 4f levels r²SCAN misplaces, so the defect's levels are less sure than usual. At a charge of −1 the extra electrons spread widely from each of the search's usual starting structures that settled in PBEsol, whose conduction band lies too low. So four distorted starting structures were relaxed again at a k-point where that band lies 0.52 eV higher. None gave a settled structure with those electrons localised in the gap. A DX centre isn't ruled out.", "With the Fermi level less than 0.17 eV above the valence-band top its energy is below zero, so it would form until it had pushed the Fermi level back."]}, "run_times": {"this_property": ["Our DFT code, r²SCAN single point (18 atoms, 3×3×3 k-mesh): 11 s on 4 vCPUs (AMD EPYC).", "Our DFT code, HSE06 single point with band energies (18 atoms, 3×3×3 k-mesh, bands at 1 k-point): 1.8 min on 16 vCPUs (AMD EPYC).", "Our DFT code, r²SCAN single point with band energies (18 atoms, 75 k-points, bands at 4 k-points): 19 s on 4 vCPUs (AMD EPYC).", "Our DFT code, r²SCAN DFPT Γ-point phonons, permittivity and Born charges with their ground state (18 atoms, 32 k-points, further k-points of its own for the field's response): 43 s on 16 vCPUs (AMD EPYC).", "pydefect, finite-size charge corrections, 12 runs: 3 to 4 s each on 4 vCPUs (AMD EPYC), summing to 40 s.", "Its runs, timed or not, include those on the perfect crystal, and any on an element, but not those behind its hull of competing phases."]}}